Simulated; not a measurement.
{"formula": "Cs2LiNp2S6", "space_group": "C2/m", "property": "magnetic ordering temperature, exchange couplings and magnons", "method": {"name": "r²SCAN linear response, with a classical Monte Carlo", "program": "The DFT code and UppASD 6.0.2", "known_error": "Our tests had too few crystals with such spins to give its error."}, "notes": ["These values belong to the calculated collinear order, which may well not be the real one, and another order would have others.", "The spins are turned slightly, with all the electrons free to relax, and the energy is mapped on E = −Σ J e·e over pairs of unit vectors, so a positive J favours parallel spins.", "The response is on a k-mesh of 160 points, with 232 empty bands and a smearing of 0.1 eV.", "The Curie–Weiss temperature is much rougher than an ordering temperature, and can have the wrong sign where couplings compete.", "With the same couplings, quantum spins S would have mean-field and Curie–Weiss temperatures (S + 1)/S times as large as these classical ones.", "An element's sites are numbered as they come in the structure.", "The remaining notes are on the crystal's structure and ground state.", "A partly filled 5f shell has several states in r²SCAN, and a calculation can end in one that is up to 0.1 eV per atom above the lowest, with another gap and another ranking of the magnetic orders.", "The ground state's moments on neptunium are the spins alone, without the orbital moments that spin–orbit coupling brings. The real moments on neptunium, and their order, may be quite different, or they may vanish.", "r²SCAN puts the filled 5f levels of neptunium too high and the empty ones too low, so the real gap may be much wider than r²SCAN's.", "r²SCAN+rVV10 can choose the wrong magnetic order, or give one to a crystal that really has none."], "caution": "Some of these results are doubtful; see the notes after them.", "structure": {"cell": {"a": 6.948, "b": 11.816, "c": 8.337, "beta": 104.58}, "sites": [["Cs", "4g", 0, 0.1611, 0], ["Li", "2c", 0, 0, 0.5], ["Np", "4h", 0, 0.3326, 0.5], ["S", "4i", 0.298, 0, 0.3254], ["S", "8j", 0.2268, 0.1744, 0.6754]], "relaxed_in": "r²SCAN+rVV10", "starting_structure": "a calculated one from the Alexandria database"}, "values": {"curie_temperature_K": null}, "ground_state": {"method": "r²SCAN+rVV10", "program": "dft", "energy_above_hull_meV_per_atom": 71, "magnetic_order": "ferromagnetic", "kind_of_order_is_decided_in_this_method": false}, "notes_on_the_results": {"notes": ["Because of the f moments of Np, none of the figures below is given as a value.", "In this calculation it is an insulator, with a gap of 0.47 eV. That is judged on a k-mesh, between whose points so narrow a gap may close. Its spins are Np 2.50 μB, with what they induce around them. The moments on S1 (0.14 μB) and S2 (0.11 μB) count as induced, and not as spins. Spin–orbit coupling is left out, and the functional describes the f moments of Np badly, so what follows may be far from the truth.", "The chief couplings in meV, each with the first atom's number of such neighbours: Np–Np +75.7 (1 at 3.96 Å), +20.5 (2 at 3.99 Å), +0.5 (4 at 6.85 Å).", "All of one atom's couplings add up to: Np +119 meV. The model fades them out between 7 and 14 Å, and each sum is of the faded ones, though the chief couplings are given whole.", "In the model this order is stable against every small turn, so no spiral, canting or other order lies lower.", "In a classical Monte Carlo (UppASD) it orders at 123 K, against 460 K in mean field. In one direction its order has next to no stiffness, since its layers or chains are hardly coupled or since couplings cancel, and a lone layer or chain of such spins never quite orders. So the Monte Carlo's figure is only an estimate: the temperature at which the order spreads across the finite sample that was simulated, or across one of its layers. Whether and where the real crystal orders would depend on its anisotropy and on quantum fluctuations, which are left out. The Curie–Weiss temperature is +460 K for these classical spins.", "Magnons, by UppASD's linear spin-wave theory without anisotropy: their band is 187 meV wide, and the stiffness D of ħω = Dq² is 39 meV Å², the geometric mean of three principal values that run from 0.68 to 400. That is an exchange stiffness A of 0.23 pJ/m.", "The remaining notes are on the crystal's structure and ground state.", "The magnetic order is undecided, since an order that lay near or below parallel spins in rougher runs has no final run on this structure."]}, "run_times": {"this_property": ["r²SCAN single point (22 atoms, 24 k-points, spin-polarised, light settings): 58 s on 16 vCPUs (Intel Xeon).", "r²SCAN single point with exchange couplings (22 atoms, 160 k-points, spin-polarised): 2.0 h on 32 vCPUs (Intel Xeon).", "UppASD, classical Heisenberg Monte Carlo temperature scan with the model's ground state and spin waves (4 spins and 136 couplings per cell, supercells of some thousands of spins): 38 s on 16 vCPUs (AMD EPYC).", "Together these used 63 vCPU-hours."]}}